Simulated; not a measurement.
{"formula": "Ni15GaAl4", "space_group": "P4/mmm", "property": "plasma frequency and Fermi velocity", "method": {"name": "r²SCAN", "program": "The DFT code and BoltzTraP2 26.3.1", "known_error": "In our tests on 28 metals, its plasma frequencies missed the measured ones by 13% in the median and were mostly too high, most of all in the magnets Fe and FeSn, at 1.7 and 2.6 times the measured."}, "notes": ["BoltzTraP2 interpolated the bands from 11448 irreducible k-points. The sums over the Fermi surface are at 300 K, without spin–orbit coupling. The plasma frequency is Drude's, unscreened. All electrons are taken to have one mean free path λ, which isn't calculated. Correlations that make electrons heavier are left out.", "These are the figures of the magnetic order that is given, and can change much with that order.", "The remaining notes are on the crystal's structure and ground state.", "r²SCAN can give a metal moments that are too large, or that the real one lacks, and can choose the wrong order."], "values": {"plasma_frequency_eV": 3.99, "rms_fermi_velocity_1e5_m_per_s": 3.69, "resistivity_times_mean_free_path_1e-16_ohm_m2": 12.8, "lowest_plasma_frequency_eV": 3.71, "highest_plasma_frequency_eV": 4.12, "resistivity_times_mean_free_path_along_best_axis_1e-16_ohm_m2": 12.1, "resistivity_times_mean_free_path_along_worst_axis_1e-16_ohm_m2": 14.4, "spin_polarisation_of_current_percent": 4}, "structure": {"cell": {"a": 3.53, "c": 17.629}, "sites": [["Ni", "1a", 0, 0, 0], ["Ni", "2e", 0, 0.5, 0.5], ["Ni", "2g", 0, 0, 0.2003], ["Ni", "2g", 0, 0, 0.4002], ["Ni", "4i", 0, 0.5, 0.1006], ["Ni", "4i", 0, 0.5, 0.3003], ["Ga", "1c", 0.5, 0.5, 0], ["Al", "2h", 0.5, 0.5, 0.2004], ["Al", "2h", 0.5, 0.5, 0.4002]], "relaxed_in": "r²SCAN", "starting_structure": "a calculated one from the Alexandria database"}, "ground_state": {"method": "r²SCAN", "program": "dft", "energy_above_hull_meV_per_atom": 0, "magnetic_order": "ferromagnetic"}, "notes_on_the_results": {"notes": ["The plasma frequency is 4.12 eV in the ab plane and 3.71 along c, with a root mean square of 3.99.", "The resistivity times λ is 12.1 × 10⁻¹⁶ Ω m² in the ab plane and 14.4 along c, with a harmonic mean of 12.8.", "The mean plasma frequency is 2.88 eV for the majority spin and 2.76 eV for the minority spin, which add in squares. In these sums the two spins have 0.10 and 0.39 states per eV and atom, with root-mean-square velocities of 5.86 and 2.86 × 10⁵ m/s. With one relaxation time, the current's spin polarisation is 4%, in favour of the majority spin."]}, "run_times": {"this_property": ["r²SCAN single point with band energies, 90 runs (20 atoms, 1,014 k-points, spin-polarised): from 42 s (bands at 160 k-points) to 3.4 min (bands at 239 k-points) on 16 vCPUs, summing to 3.1 h.", "BoltzTraP2, band interpolation and Boltzmann transport, 5 runs (20 atoms): from 6 s (34 bands, 56 irreducible k-points) to 34 s (38 bands, 1,600 irreducible k-points) on 4 vCPUs (AMD EPYC), summing to 67 s.", "BoltzTraP2, band interpolation and Boltzmann transport, 2 runs (20 atoms, 38 bands): 2.5 min (4,300 irreducible k-points) and 13 min (11,448 irreducible k-points) on 32 vCPUs (AMD EPYC).", "Together these used 58 vCPU-hours."]}}